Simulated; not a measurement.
{"formula": "AgTaO3", "space_group": "R3c", "property": "piezoelectric response", "method": {"name": "r²SCAN, from the Berry phases and stresses of strained cells, the Born charges and the vibrations at Γ, at 0 K", "program": "dft", "known_error": "In our tests of r²SCAN on three crystals like wurtzite, d₃₃ was 2 to 20% from the measured one, and a soft crystal's coefficients, or those whose electrons' and atoms' parts largely cancel, can be much further off."}, "notes": ["The coefficients are the independent ones of one domain, in Voigt's notation, with x along a and y in the plane of a and b. e is for a held strain, and d for a free crystal. Both change sign in the inverted crystal.", "The values leave out spin–orbit coupling.", "The remaining notes are on the crystal's structure and ground state.", "The crystal's structure is within 0.1 Å of space group R-3c.", "r²SCAN puts Cu's and Ag's filled d levels too high, so such a compound's gap is typically 0.8 to 1.5 eV too narrow, and can close."], "structure": {"cell": {"a": 5.522, "c": 13.766}, "sites": [["Ag", "6a", 0, 0, 0], ["Ta", "6a", 0, 0, 0.2511], ["O", "18b", -0.0006, 0.4417, 0.4982]], "relaxed_in": "r²SCAN", "starting_structure": "a measured one from the Crystallography Open Database"}, "values": {"largest_longitudinal_e_C_per_m2": 10.8, "largest_longitudinal_d_pC_per_N": 44.3, "largest_shear_d_pC_per_N": 78.2, "size_of_hydrostatic_d_pC_per_N": null, "largest_longitudinal_g_mV_m_per_N": 12.0, "largest_thickness_coupling_k2_percent": 10.0, "largest_shear_thickness_coupling_k2_percent": 15.4, "largest_clamped_film_e31f_C_per_m2": 5.34, "largest_harvesting_figure_GPa": 8.8, "e_C_per_m2": {"e15": 5.28, "e22": 4.85, "e31": 6.61, "e33": 7.78}, "d_pC_per_N": {"d15": 66.9, "d22": 20.2, "d31": 10.1, "d33": 17.8}, "elastic_constants_GPa": {"C11": 294, "C12": 115, "C13": 139, "C33": 279, "C44": 67.7, "C14": -18.5}}, "ground_state": {"method": "r²SCAN", "program": "dft", "energy_above_hull_meV_per_atom": 0, "magnetic_order": "none"}, "notes_on_the_results": {"notes": ["The longitudinal e is largest in size along (x, y, z) = (0.00, 0.80, 0.60), at +10.76 C/m². Of that, −0.02 comes from the electrons with the atoms held, and +10.78 from the atoms' shifts.", "A plate's most nearly longitudinal thickness vibration has a coupling k² of up to 10.0%, with the plate's normal along (x, y, z) = (0.00, 0.85, 0.52). Along it, the stiffness against stretching is 309 GPa. A shear thickness vibration's k² is up to 15.4%, with the normal along a. Its motion is along (x, y, z) = (0.00, 0.82, −0.58), with an e of 7.00 C/m² in size and a stiffness at zero field of 99.6 GPa.", "In a film that its substrate holds in the plane, the transverse coefficient e₃₁,f, which is the charge on its faces for a stretch in the plane, is up to 5.34 C/m² in size, with the film's normal along (x, y, z) = (0.00, 0.96, 0.26). With that normal, e₃₁,f is −5.34 C/m² for a stretch along (x, y, z) = (1.00, 0.00, 0.00), against −4.01 for one across that. Of the −5.34, +0.05 comes from the electrons with the atoms held, and −5.39 from the atoms' shifts, to which the vibration at 54 cm⁻¹ (46% Ta, 31% O and 23% Ag, by kinetic energy) gives −4.42. The harvesting figure e₃₁,f²/ε is up to 8.8 GPa, with the normal along (x, y, z) = (0.00, 0.97, 0.23), where e₃₁,f is 5.33 C/m² in size.", "In size, the largest longitudinal d is 44.3 pC/N, along (x, y, z) = (0.00, 0.85, 0.53). The largest voltage coefficient g of a plate with electrodes on its faces, which is d over the free crystal's permittivity, both along its normal, is 12.0 mV m/N, along (x, y, z) = (0.00, 0.90, 0.43). The largest shear coefficient of any cut is 78.2 pC/N in size, with the field along a, and the shear in a plane that contains the field. The hydrostatic coefficient is too unsure to count as a result, since a small error in the forces would change it by more than a quarter. The least principal strain coefficient for a field along the polar axis is too unsure to count as a result, since a small error in the forces would change it by more than a quarter. The smaller entries of d are as uncertain, though the largest is firm.", "Those oversensitive figures came out as follows: the hydrostatic coefficient 38.0 pC/N and the least principal strain coefficient 10.1 pC/N."]}, "run_times": {"this_property": ["r²SCAN DFPT Γ-point phonons, permittivity and Born charges with their ground state (10 atoms, 5×5×5 k-mesh, further k-points of its own for the field's response): 41 s on 16 vCPUs (Intel Xeon).", "r²SCAN DFPT Γ-point phonons with their ground state (10 atoms, 8×8×8 k-mesh): 35 s on 16 vCPUs (AMD EPYC).", "r²SCAN single point with Berry-phase polarisation, 5 runs (10 atoms, 5×5×5 k-mesh): 16 to 23 s each on 4 vCPUs (Intel Xeon), summing to 1.7 min.", "Together these used 27 vCPU-minutes."]}}